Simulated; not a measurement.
{"title": "Selective deposition: MoO₂Cl₂ [dichlorodioxomolybdenum] on a layer of the inhibitor aniline on bare CoSi₂(111), ending in a Si–Co–Si trilayer", "layer": {"each_molecule_binds_by": "aniline → C₆H₆N* + H*", "molecules_in_the_full_cell": 4, "molecules_per_nm2": 3.6, "note": "The layer is taken as given here, whether or not it would form and last at a process's temperature."}, "notation": "A star marks what is bound to the surface, and an inhibitor's group is written as its formula in square brackets.", "series": [{"series": "Selective deposition: MoO₂Cl₂ [dichlorodioxomolybdenum] on a layer of aniline on each surface", "what_changes": "the surface"}, {"series": "Selective deposition: each precursor on a layer of aniline on bare CoSi₂(111), ending in a Si–Co–Si trilayer", "what_changes": "the precursor"}, {"series": "Selective deposition: MoO₂Cl₂ [dichlorodioxomolybdenum] on a layer of each inhibitor on bare CoSi₂(111), ending in a Si–Co–Si trilayer", "what_changes": "the inhibitor"}], "method": {"slab": "The slab was cut from the bulk crystal, with 3 Si–Co–Si trilayers. The lowest is held at the bulk's places. Learned potentials proposed the layer's packing. For this record DFT relaxed all but the 27 held atoms of the slab's 137 (Co₂₇Si₅₄C₂₄H₂₈N₄), in a periodic cell of 11.26 by 11.26 Å at 120° (1.10 nm²) that is 30 Å high. Those atoms and that height are the full layer's.", "dft": "Plane-wave PAW DFT, with a cutoff of 540 eV (around which the plane waves fade out), a 3×3 mesh of k-points shifted from Γ by 0.5 and 0.5 of a step, Gaussian smearing of 0.2 eV and a dipole correction. Each gas is one molecule in a box, at the same cutoff. Structures were converged on r²SCAN+rVV10's own forces, to 0.05 eV/Å, or at worst 0.1, unless a doubt says otherwise, by our optimiser, in which a learned potential only chooses the next point. Each energy is then a single point with a search for lower electronic states, magnetic ones included. The values in optB88-vdW and rev-vdW-DF2 are such single points on r²SCAN+rVV10's structures, and not those methods' own minima or saddles.", "search": "The structures were proposed by the potential PET-MAD (PET-MAD-S 1.6, learned from r²SCAN without spin), with D3(BJ) added. For binding, the whole precursor was dropped on the layer from up to 32 starts, and the lowest were briefly annealed with the layer. A reaction's own start counts as bound too, unless the potential's way in to it has a hump that would hinder it. A lower start behind such a hump is noted, or listed as a reaction if it binds by over 1.8 eV. Each search's energies count from the lowest, in DFT, of a few forms of the layer alone, among them any lower one that it had itself made. These reactions were searched, unless a note says otherwise: the sort that is fastest on the clean face and up to two others, at the roomiest places that the layer leaves, and the likeliest of a few sorts of attack on the inhibitor. For each, the precursor was lowered into the layer from up to 32 starts, held with its bonds half made, and annealed. The lowest structures were climbed to saddles, or scanned along those bonds. Where the top was low, the precursor was also drawn back out by stages, to look for a higher point on its way in. DFT then converged the best path's top and its products, but didn't follow the path between them. A saddle has a negative curvature in DFT along the reacting bonds, and may have soft unstable motions besides. Where none was reached, the top is a structure that springs held, without the springs' energy, which can lie above or below the true saddle. Where the way in has a top too, the values are for the one whose free energy at 500 K is estimated to be higher, and each rate takes whichever is higher by its own method and temperature. A second learned potential also annealed some of the best structures, and its structure is used where DFT found that clearly lower. A lower pose or path, or another reaction altogether, may exist.", "warnings": "The optimiser's points go through the program's interface for dynamics, which can warn of a trajectory's energy whenever the search jumps to an unrelated structure. A real change of electronic state at a given structure shows against its single point, and is then listed as a doubt.", "states": "All of these are r²SCAN+rVV10's, unless a key names another method. An atom's number is its place in the cell, and a bonded neighbour is any atom within about 1.3 times the sum of the covalent radii, which at a saddle can be a mere contact. Energies count from the surface before the step, with any arriving gas far away. Atoms' moments are Hirshfeld's. The dipole is the whole cell's, and is positive where its positive end is on top. The room above a site is the mean distance to the inhibitors' nearest heavy atom from points 1.5, 3 and 4.5 Å above it, each counted up to 6 Å. Positions are those of the precursor and the atoms that hold it, with the vacuum along +z.", "rates": "Rates are by transition-state theory, from each named method's energies on r²SCAN+rVV10's structures, with a value for each temperature. The spread is the range of the methods' logarithms. rev-vdW-DF2 and optB88-vdW are close kin, so their agreement shows little. Gases are ideal, with their translation, rigid rotation, symmetry number and spin. Vibrations from the clean face are r²SCAN+rVV10's harmonic ones for the same sort of state without the inhibitor, so they leave out any entropy that crowding takes. Estimated vibrations come from a rule of ours, which turns a gas's rigid motions into soft vibrations and is fitted to calculated ones, so their prefactors are only typical ones. On 919 calculated states, most of them outside that fit, it misses the free energy's thermal part by 12% on average (about 13-fold in a rate at 280 °C), and by far more with bulky ligands, so it's shifted to match a like calculated state where there is one. Every site is taken to cover 0.2 nm², to match the calculated one, to ignore its neighbours and to trap each molecule that strikes it while it's empty. Desorption follows from that by detailed balance. “At once” marks a constant over kT/h, about 10¹³ s⁻¹, where this theory fails and no spread is given. A reaction's rate is how fast an unreacted site is converted for good, if that were its only reaction. A product can fall back until its by-product leaves, or until a further step uses it up, which is assumed to take a second. Only the time that a site spends unreacted is counted, so a rate can exceed that step's. The rate includes the wait for a molecule, so it can't exceed the collisions, and methods that all reach that limit may still differ on the barrier. Tunnelling, other conformers and a weakly bound molecule's free gliding are left out, so the spread isn't the whole error. These are single steps on an ideal face, and not rates of growth. An unbonded top on the way in has a loose molecule's estimate, plus 0.14 eV at 500 K, which is the mean excess of six such tops' own vibrations on oxides."}, "known_errors": ["This method's transition states missed our check against measurements: r²SCAN+rVV10 put 18 of 19, mostly of small molecules on silicon and metals, lower against the gas than experiments do, and was off by 0.38 eV on average (76% of their mean size, or 3.7 decades in a rate at 250 °C), and rev-vdW-DF2 by 0.30 eV (59%). A second check judged r²SCAN+rVV10's mean errors by pass marks that we fixed beforehand. Its measurements are mostly of small molecules, and its desorptions mostly of weakly bound ones, near 200 K. The 55 free-energy barriers to desorption from metals were 22% off, mostly too high, which passes, but is no better than guessing one value for all (rev-vdW-DF2 was 30% off, mostly too low, and misses). Without Au and Ag r²SCAN+rVV10's error is 32%, which would miss. The 31 on bare oxides and graphite were 18% off, which passes (rev-vdW-DF2 was 29% off, and misses). The 20 prefactors of desorption were 1.5 decades off, mostly too high, which only just passes, but is no better than guessing one value for all. The 16 free-energy barriers to a first reaction on metals were 26% off, mostly too low, which misses (rev-vdW-DF2 was 26% off, mostly too low, and misses). The 14 free-energy barriers to a layer's decomposition on metals were 51% off, mostly too high, which misses, and is no better than guessing one value for all (rev-vdW-DF2 was 50% off, and misses). The worst was four times too high, in a perfect layer that left its fragments no free site, and 3 more layers gave no value. The 10 chances that a precursor reacts at a collision were 4.2 decades off, too high in 8, which misses, and is no better than guessing one value for all (rev-vdW-DF2 was 4.0 decades off, too high in 8, and misses). About half of those references are our estimates from the dose that saturates a face, whereas the calculation is for its best site. The 12 chances that H₂ or CH₄ reacts at a collision with a metal were 1.6 decades off, too high in 12, which passes (rev-vdW-DF2 was 1.0 decades off, too high in 10, and passes). The 43 full layers' densities were 27% off, which misses. On metals the outcome was right for 42 of 43 molecules that react on heating, and 18 of 27 that leave whole, which misses. Another 5 of its slowest cases hadn't ended. No rate was checked for a precursor of Mo, Ru or Hf, on a native oxide, or for any precursor on a layer.", "The layer is one packing in a small periodic cell, on an ideal slab, and a missing molecule repeats in every cell. A real layer has a range of gaps, and boundaries and dirt, and can spread aside to make room. A co-reactant can also change it, as by hydrolysing a silane's remaining ligands. So these numbers don't say whether a real film grows. No barrier in a layer has been checked against a measurement.", "Forty cases on layers were searched again, from another seed and with twice the effort. In r²SCAN+rVV10, 76 bound states moved by 0.06 eV on average (5% of the binding), and three were lower by 0.2 to 0.9 eV. 126 reactions' tops moved by 0.15 eV (13% of their mean distance from the gas's level): 12 were lower by 0.2 to 1.3 eV, and 14 higher by 0.2 to 1.0. So the fastest rate at 250 °C moved over a hundredfold on 17 of 75 faces. Both searches share their potentials and their rules for sites, and can miss the same path.", "Outside the rates, energies are electronic ones, extrapolated to no smearing, with no zero-point, thermal or entropy terms and no spin–orbit coupling. They hold for this slab and coverage, and the slab's size wasn't varied for this case.", "These are calculated steps on ideal slabs, and no forecast of whether or where a film grows, even where the methods agree. A rule that we built on such steps called 22 of 50 published cases of selective deposition rightly (44%), where always saying “no selectivity” gets 25."], "on_the_full_layer": {"the_layer_alone": {"room_above_the_roomiest_site_Å": 2.5, "work_function_eV": 3.65, "dipole_e_Å": 0.98}, "binding": {"value": {"quantity": "adsorption energy of the whole precursor, which is negative where it binds", "eV": {"r²SCAN+rVV10": -0.61, "optB88-vdW": -0.73, "rev-vdW-DF2": -0.52}, "agreement": "The slab's 3 methods with dispersion agree on the sign, and span 0.21 eV, or 34% of r²SCAN+rVV10's value."}, "held_by": "no bond or hydrogen bond, going by distances", "shortest_distances_Å": {"its O to an inhibitor's H": 2.45}, "height_of_its_Mo_above_the_undisturbed_layer's_highest_heavy_atom_Å": 1.2, "bader_charge_of_the_bound_molecule_e": -0.24}, "reactions": [{"sort": "scission of its Mo–Cl bond", "equation": "MoO₂Cl₂ → MoO₂Cl* + Cl*"}, {"sort": "scission of its Mo–O bond", "equation": "MoO₂Cl₂ → MoOCl₂* + O*", "outcome": "Its products didn't keep their bonds as DFT relaxed them."}, {"sort": "an attack at the inhibitor's own N–H", "equation": "[C₆H₅N]H* + MoO₂Cl₂ → [C₆H₅N]MoOCl₂(OH)*", "outcome": "DFT converged a saddle. On the way in between the inhibitors, the potential found no hump that lay above both its own top of the reaction and a level 1.1 eV under the gas.", "doubts": ["Some of these results are doubtful; see the notes after them."], "values": [{"quantity": "energy of the saddle, from the layer and the gas apart", "eV": {"r²SCAN+rVV10": 0.46, "optB88-vdW": 0.91, "rev-vdW-DF2": 1.12}, "agreement": "The slab's 3 methods with dispersion agree on the sign, and span 0.66 eV, or 143% of r²SCAN+rVV10's value."}, {"quantity": "barrier, from the bound precursor to the saddle", "eV": {"r²SCAN+rVV10": 1.07, "optB88-vdW": 1.65, "rev-vdW-DF2": 1.64}, "agreement": "The slab's 3 methods with dispersion span 0.58 eV, or 54% of r²SCAN+rVV10's value."}, {"quantity": "reaction energy with all the products on the surface, from the layer and the gas apart", "eV": {"r²SCAN+rVV10": -0.8, "optB88-vdW": -0.46, "rev-vdW-DF2": -0.25}, "agreement": "The slab's 3 methods with dispersion agree on the sign, and span 0.55 eV, or 69% of r²SCAN+rVV10's value."}], "states": [{"state": "the reaction's top", "energy_eV": 0.46, "lengths_Å": {"H89–O139": 1.17, "Mo138–N82": 2.4, "N82–H89": 1.34}, "height_of_its_Mo_above_the_undisturbed_layer's_highest_heavy_atom_Å": -2.0, "other_changes_among_the_surface's_own_bonds": "Si76–C88 formed, and Si56–Si74, Si62–Si74 and Si75–H109 parted", "bonded_neighbours_Å": {"N82": "H89 1.34, C83 1.39, Si78 1.81, Co67 2.28, Mo138 2.40", "H89": "O139 1.17, N82 1.34, Mo138 2.12", "Mo138": "O140 1.89, O139 2.15, H89 2.12, Cl142 2.33, Cl141 2.42, N82 2.40, C100 2.51, C99 2.52", "O139": "H89 1.17, Si75 1.70, Mo138 2.15"}, "bader_charges_e": {"N82": -1.6, "H89": 0.53, "Mo138": 1.96, "O139": -1.43}, "moments_muB": {"cell": 2.12, "N82": 0.0, "H89": 0.01, "Mo138": 1.75, "O139": 0.02}, "work_function_eV": 4.25, "dipole_e_Å": 0.59}, {"state": "the products on the surface", "energy_eV": -0.8, "lengths_Å": {"H89–O139": 0.97, "Mo138–N82": 2.05, "N82–H89": 3.62}, "height_of_its_Mo_above_the_undisturbed_layer's_highest_heavy_atom_Å": -2.3, "other_changes_among_the_surface's_own_bonds": "Si76–C88 formed, and Si56–Si74, Si62–Si74 and Si75–H109 parted", "bonded_neighbours_Å": {"N82": "C83 1.41, Si78 1.78, Mo138 2.05, Co67 2.10", "H89": "O139 0.97", "Mo138": "O140 1.89, O139 2.18, N82 2.05, C83 2.17, Cl142 2.30, Cl141 2.35", "O139": "H89 0.97, Si75 1.75, Mo138 2.18"}, "bader_charges_e": {"N82": -1.53, "H89": 0.61, "Mo138": 2.05, "O139": -1.4}, "moments_muB": {"cell": 1.01, "N82": 0.01, "H89": 0.0, "Mo138": 0.97, "O139": 0.02}, "work_function_eV": 4.23, "dipole_e_Å": 0.6}], "notes_on_the_results": {"doubts": ["Its saddle wasn't followed down to the reactants and the products."]}}], "rates": {"celsius": [250, 400, 550], "gas_pressure_Pa": 10, "log10_collisions_with_a_site_per_second": [4.2, 4.2, 4.1], "the_whole_molecule": {"vibrations": "estimated", "entropy_of_adsorption_J_per_mol_K_at_400_C_and_1_bar": -163, "desorption": {"log10_prefactor_per_second_at_400_C": 16.4, "arrhenius_activation_energy_eV_at_400_C": {"r²SCAN+rVV10": 0.46, "optB88-vdW": 0.59}, "log10_rate_constant_per_second": {"r²SCAN+rVV10": [12.0, 13.0, "at once"], "rev-vdW-DF2": [12.8, "at once", "at once"], "optB88-vdW": [10.7, 12.0, 12.8], "spread": [2.1, null, null]}}, "log10_share_of_sites_taken_if_it_did_not_react": {"r²SCAN+rVV10": [-7.7, -8.8, -9.5], "rev-vdW-DF2": [-8.6, -9.5, -10.0], "optB88-vdW": [-6.5, -7.9, -8.7], "spread": [2.1, 1.6, 1.3]}}, "reactions": [{"equation": "MoO₂Cl₂ → MoO₂Cl* + Cl*"}, {"equation": "[C₆H₅N]H* + MoO₂Cl₂ → [C₆H₅N]MoOCl₂(OH)*, where the inhibitor's group is in square brackets", "note": "By r²SCAN+rVV10 at 250 °C its product mostly falls back, so its rate rests on the assumed further step, and would be higher if that is quicker.", "vibrations": "estimated", "over_its_transition_state_from_the_bound_molecule": {"log10_prefactor_per_second_at_400_C": 10.4, "log10_rate_constant_per_second": {"r²SCAN+rVV10": [0.6, 2.8, 4.2], "rev-vdW-DF2": [-4.9, -1.5, 0.7], "optB88-vdW": [-5.0, -1.5, 0.6], "spread": [5.6, 4.3, 3.6]}}, "log10_rate_per_site_per_second_if_it_were_the_only_reaction": {"r²SCAN+rVV10": [-8.2, -9.7, -10.6], "rev-vdW-DF2": [-13.8, -13.9, -14.0], "optB88-vdW": [-11.8, -12.3, -12.7], "spread": [5.6, 4.2, 3.4]}}]}}, "on_the_layer_with_one_molecule_missing": {"the_layer_alone": {"room_above_the_roomiest_site_Å": 3.4, "work_function_eV": 3.91, "dipole_e_Å": 0.81}, "binding": {"doubts": ["Some of these results are doubtful; see the notes after them."], "value": {"quantity": "adsorption energy of the whole precursor, which is negative where it binds", "eV": {"r²SCAN+rVV10": -2.93, "optB88-vdW": -2.46, "rev-vdW-DF2": -2.3}, "agreement": "The slab's 3 methods with dispersion agree on the sign, and span 0.63 eV, or 22% of r²SCAN+rVV10's value."}, "held_by": "bonding of its O to the face's Si and bonding of its Mo to an inhibitor's N", "shortest_distances_Å": {"its Mo to an inhibitor's N": 2.26, "its O to the face's Si": 1.7}, "height_of_its_Mo_above_the_undisturbed_layer's_highest_heavy_atom_Å": -2.6, "bader_charge_of_the_bound_molecule_e": -1.63, "changes_among_the_surface's_own_bonds": "Si77–H95 parted", "notes_on_the_results": {"doubts": ["A proton of the surface has already moved in the bound state, from which no path was searched, so a barrier from it is an upper limit, and a rate that waits on it a lower one."]}}, "reactions": [{"sort": "scission of its Mo–Cl bond", "equation": "MoO₂Cl₂ → MoO₂Cl* + Cl*"}], "not_searched": ["No further reaction was searched, since in the learned potential the precursor reacts freely with the face itself."], "rates": {"celsius": [250, 400, 550], "gas_pressure_Pa": 10, "log10_collisions_with_a_site_per_second": [4.2, 4.2, 4.1], "the_whole_molecule": {"vibrations": "estimated", "entropy_of_adsorption_J_per_mol_K_at_400_C_and_1_bar": -217, "desorption": {"log10_prefactor_per_second_at_400_C": 19.3, "arrhenius_activation_energy_eV_at_400_C": {"r²SCAN+rVV10": 2.84, "rev-vdW-DF2": 2.21, "optB88-vdW": 2.37}, "log10_rate_constant_per_second": {"r²SCAN+rVV10": [-8.1, -2.0, 1.9], "rev-vdW-DF2": [-2.1, 2.7, 5.7], "optB88-vdW": [-3.6, 1.5, 4.7], "spread": [6.0, 4.7, 3.8]}}, "log10_share_of_sites_taken_if_it_did_not_react": {"r²SCAN+rVV10": [0.0, 0.0, 0.0], "rev-vdW-DF2": [0.0, 0.0, -1.6], "optB88-vdW": [0.0, 0.0, -0.7], "spread": [0.0, 0.0, 1.6]}}, "reactions": [{"equation": "MoO₂Cl₂ → MoO₂Cl* + Cl*"}]}}, "run_times": ["annealing of the layer with the learned potential PET-MAD and D3(BJ), 2 runs (123 to 137 atoms): 535 to 548 s each on 16 vCPUs (AMD EPYC).", "search for the precursor's poses on the layer with the learned potential PET-MAD and D3(BJ), 2 runs (128 to 142 atoms): 838 to 886 s each on 16 vCPUs (AMD EPYC).", "search for the precursor's reaction in the layer with the learned potential PET-MAD and D3(BJ), 4 runs (128 to 142 atoms): 2,558 to 4,922 s each on 16 vCPUs (AMD EPYC, Intel Xeon).", "r²SCAN+rVV10 relaxation of a molecule in the DFT code, with the learned potential PET-MAD choosing the steps (5 atoms): 22 s on 8 vCPUs (AMD EPYC).", "r²SCAN+rVV10 single point of a molecule in the DFT code, with a search for lower electronic states (5 atoms): 33 s on 8 vCPUs (AMD EPYC).", "r²SCAN+rVV10 relaxation, with the learned potential PET-MAD choosing the steps, 12 runs (123 to 142 atoms): 165 to 1,886 s each on 16 vCPUs (AMD EPYC, Intel Xeon).", "anneals by molecular dynamics, and relaxations with a learned potential, and not DFT, 7 runs (128 to 142 atoms): 81 to 171 s each on one shared H100.", "r²SCAN+rVV10 single point, with a search for lower electronic states, 13 runs (123 to 142 atoms): 606 to 3,224 s each on 16 vCPUs (AMD EPYC, Intel Xeon).", "r²SCAN+rVV10 held relaxation, with the learned potential PET-MAD choosing the steps, 3 runs (142 atoms): 237 to 422 s each on 16 vCPUs (AMD EPYC).", "r²SCAN+rVV10 held relaxation, with the learned potential PET-MAD choosing the steps (142 atoms): 565 s on 32 vCPUs (AMD EPYC).", "r²SCAN+rVV10 single point, with a search for lower electronic states, 4 runs (142 atoms): 362 to 758 s each on 32 vCPUs (AMD EPYC, Intel Xeon).", "r²SCAN+rVV10 relaxation, with the learned potential PET-MAD choosing the steps, 2 runs (142 atoms): 361 to 526 s each on 32 vCPUs (AMD EPYC).", "r²SCAN+rVV10 search for a saddle in the DFT code, with the learned potential PET-MAD choosing the steps, 3 runs (128 to 142 atoms): 441 to 3,544 s each on 16 vCPUs (AMD EPYC, Intel Xeon).", "r²SCAN+rVV10 search for a saddle in the DFT code, with the learned potential PET-MAD choosing the steps (142 atoms): 2,140 s on 32 vCPUs (Intel Xeon).", "rev-vdW-DF2 single point, with a search for lower electronic states, 7 runs (123 to 142 atoms): 347 to 1,556 s each on 16 vCPUs (AMD EPYC, Intel Xeon).", "optB88-vdW single point, with a search for lower electronic states, 7 runs (123 to 142 atoms): 380 to 3,231 s each on 16 vCPUs (AMD EPYC, Intel Xeon).", "rev-vdW-DF2 single point of a molecule in the DFT code, with a search for lower electronic states (5 atoms): 16 s on 8 vCPUs (AMD EPYC).", "optB88-vdW single point of a molecule in the DFT code, with a search for lower electronic states (5 atoms): 15 s on 8 vCPUs (AMD EPYC).", "rev-vdW-DF2 single point, with a search for lower electronic states, 4 runs (142 atoms): 165 to 602 s each on 32 vCPUs (AMD EPYC, Intel Xeon).", "optB88-vdW single point, with a search for lower electronic states, 4 runs (142 atoms): 184 to 258 s each on 32 vCPUs (AMD EPYC, Intel Xeon)."]}